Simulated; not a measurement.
{"formula": "CdZnSe2", "space_group": "Cm", "property": "point defect", "of": {"defect": "V on Zn's site", "site": ["Zn", "2a", 0.4926, 0, 0.484]}, "method": {"name": "HSE06 supercell at one k-point, with the atoms held where r²SCAN+rVV10 left them after a search in PBEsol, and corrected for its size", "program": "VASP 6.6.1, with our DFT code for the band gap and the permittivities, and pydefect 0.10.1 for the correction", "known_error": "Twelve levels of V to Ni in five semiconductors, none an oxide or halide, lay 0.2 eV too near the valence band on average and up to 0.75."}, "notes": ["Charges from +3 to −1 were calculated, in a supercell of 48 atoms whose images lie 11.0 Å apart. There, at one mean-value k-point, away from Γ, VASP relaxed 27 defect structures with PBEsol, and then, with r²SCAN+rVV10, the best at each charge that the defect held. A relaxation stops, often at its first step in the second functional, once it is predicted to gain under 4 meV more in the first or 8 meV in the second, and that gain is counted. One that runs out of steps may have up to 50 meV left. The size correction (after Kumagai and Oba) uses a static permittivity of 9.7 to 9.8 by axis. Of two sites it is on the one that is lowest at a charge of +3, by 0.05 eV in PBEsol. Its other charges were started only there, and on another site its levels may differ.", "Where V has a partly filled d or f shell, its levels are less sure, since its structures and spins are r²SCAN's, and a hybrid too can misplace such a shell.", "Only the nearest neighbours are listed, so longer bonds may be left out.", "The remaining notes are on the crystal's structure and ground state.", "The gap in r²SCAN+rVV10 is typically 20 to 30% too narrow, by our tests."], "structure": {"cell": {"a": 13.726, "b": 4.123, "c": 7.23, "beta": 99.62}, "sites": [["Cd", "2a", 0, 0, 0], ["Cd", "2a", 0.2438, 0, 0.7335], ["Zn", "2a", 0.4926, 0, 0.484], ["Zn", "2a", 0.7485, 0, 0.2447], ["Se", "2a", 0.1949, 0, 0.0709], ["Se", "2a", 0.4381, 0, 0.7878], ["Se", "2a", 0.6731, 0, 0.5285], ["Se", "2a", 0.9295, 0, 0.3179]], "relaxed_in": "r²SCAN+rVV10", "starting_structure": "a calculated one from the Alexandria database"}, "values": {"host_band_gap_eV": 1.85, "stable_charges": [1, 0], "transition_levels": [{"charges": "+1/0", "above_valence_band_eV": 1.16, "below_conduction_band_eV": 0.69}]}, "ground_state": {"method": "r²SCAN+rVV10", "program": "our DFT code", "energy_above_hull_meV_per_atom": 10, "magnetic_order": "none"}, "notes_on_the_results": {"notes": ["VASP then ran HSE06 on three of the defect's structures and on the perfect cell, with the atoms held. Those are the states that were stable in r²SCAN or might become so, and the hybrid hasn't tested any other charge. The valence-band top is the perfect cell's highest level, moved by r²SCAN's step from its k-point to the true top, and the gap of 1.8 eV is HSE06's by our DFT code.", "As the Fermi level rises through the gap, the defect's charge goes from +1 to 0. (+1/0) lies 1.16 eV above the valence-band top and 0.69 eV below the conduction-band bottom. No negative state was found to be stable in the gap.", "Counting from the valence-band top, the study from r²SCAN+rVV10's energies, in the same gap, has (+1/0) at 1.29 eV.", "At a charge of +1, with two unpaired electrons and 91% of the atoms' spin on one V, it has 4 Se at 2.43 to 2.47 Å, where Zn had 4 Se at 2.44 to 2.47 Å. At a charge of 0, with three unpaired electrons and 94% of the atoms' spin on one V, it has 4 Se at 2.52 Å, where Zn had 4 Se at 2.44 to 2.47 Å.", "The remaining notes are on the crystal's structure and ground state.", "Another structure of this formula, one built by analogy in space group I-42d, lies 5 meV per atom below the crystal."]}, "run_times": {"this_property": ["Our DFT code, r²SCAN single point, 2 runs (8 atoms): 9 s (48 k-points) and 24 s (200 k-points) on 4 vCPUs (AMD EPYC).", "Our DFT code, r²SCAN single point with band energies, 3 runs (8 atoms): from 8 s (48 k-points, bands at 5 k-points) to 26 s (48 k-points, bands at 108 k-points) on 4 vCPUs (AMD EPYC), summing to 51 s.", "Our DFT code, HSE06 single point (8 atoms, 80 k-points): 1.8 min on 16 vCPUs (AMD EPYC).", "Our DFT code, r²SCAN DFPT Γ-point phonons, permittivity and Born charges with their ground state (8 atoms, 128 k-points, 363-point k-mesh for the density and further k-points of its own for the field's response): 2.2 min on 16 vCPUs (AMD EPYC).", "pydefect, finite-size charge corrections, 28 runs: 2 to 4 s each on 4 vCPUs, summing to 64 s.", "Its runs, timed or not, include those on the perfect crystal, and the semilocal search for the defect's structures."]}}